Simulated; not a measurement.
{"formula": "Ga2Hf5N3", "space_group": "R-3m", "property": "electric field gradients and quadrupole couplings", "method": {"name": "r²SCAN", "program": "dft", "known_error": "In our tests on 74 crystals, 83 quadrupole couplings of various elements lay typically 10% from the measured ones, and within 25% four times in five, though small ones can be far off."}, "notes": ["The gradients are for atoms at rest. Vzz is the tensor's principal value of largest size. A coupling is the size of eQVzz/h, for the isotope's tabulated quadrupole moment Q (Stone, IAEA, INDC(NDS)-0833, 2021). A site's number counts its element's sites in the structure's order.", "Spin–orbit coupling is left out, which can move the gradients at and beside Hf. In our tests it moved some heavy elements' by next to nothing, and Bi's in Bi₂Se₃ by over half."], "structure": {"cell": {"a": 3.19, "c": 49.683}, "sites": [["Ga", "6c", 0, 0, 0.0967], ["Hf", "3a", 0, 0, 0], ["Hf", "6c", 0, 0, 0.1922], ["Hf", "6c", 0, 0, 0.2806], ["N", "3b", 0, 0, 0.5], ["N", "6c", 0, 0, 0.3591]], "relaxed_in": "r²SCAN", "starting_structure": "a calculated one, made by putting other elements into a structure from the Materials Project or the Crystallography Open Database and relaxing it with the learned potential PET-OMat"}, "values": {"sites": {"Ga": {"Vzz_1e21_V_per_m2": -14.6, "asymmetry": 0.0, "Vzz_axis": "along c", "isotope": "69Ga", "quadrupole_coupling_size_MHz": 60.4, "highest_NQR_line_MHz": 30.2}, "Hf1": {"Vzz_1e21_V_per_m2": -0.26, "asymmetry": 0.0, "isotope": "177Hf", "quadrupole_coupling_size_MHz": 21.0, "highest_NQR_line_MHz": 4.5}, "Hf2": {"Vzz_1e21_V_per_m2": 5.81, "asymmetry": 0.0, "isotope": "177Hf", "quadrupole_coupling_size_MHz": 474, "highest_NQR_line_MHz": 101}, "Hf3": {"Vzz_1e21_V_per_m2": 5.96, "asymmetry": 0.0, "isotope": "177Hf", "quadrupole_coupling_size_MHz": 486, "highest_NQR_line_MHz": 104}, "N1": {"Vzz_1e21_V_per_m2": -0.08, "asymmetry": 0.0, "isotope": "14N", "quadrupole_coupling_size_MHz": 0.04, "highest_NQR_line_MHz": 0.03}, "N2": {"Vzz_1e21_V_per_m2": -0.36, "asymmetry": 0.0, "isotope": "14N", "quadrupole_coupling_size_MHz": 0.176, "highest_NQR_line_MHz": 0.132}}}, "ground_state": {"method": "r²SCAN", "program": "dft", "energy_above_hull_meV_per_atom": 49, "magnetic_order": "none"}, "notes_on_the_results": {"notes": ["By Löwdin's projections, Ga's p orbital along the axis of Vzz holds 1.04 electrons, and the two across it 0.64 each on average. These counts move charge from anions to cations, so they compare only between sites with like neighbours, and to about 0.03 electron. In our tests such counts followed large changes of a gradient, but not always those of about 10%.", "At Hf1, Hf2, Hf3, N1 and N2, a coarser mesh of k-points may change the gradient by up to a quarter, or by 0.04 × 10²¹ V/m² where it is small."]}, "run_times": {"this_property": ["r²SCAN single point with electric field gradients, 2 runs (10 atoms): 13 s (1,323 k-points) and 34 s (2,704 k-points) on 16 vCPUs (AMD EPYC).", "r²SCAN single point (10 atoms, 625 k-points): 36 s on 4 vCPUs (AMD EPYC).", "Together these used 15 vCPU-minutes."]}}